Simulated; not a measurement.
{"material": "Pd(001) on CaF₂(110) (fluorite structure)", "family": "metal films on oxides and halides", "design": {"metal": "Pd(001)", "substrate": "CaF2(110)"}, "interface": "Pd(001) on CaF₂(110) (fluorite structure)", "metal_structure": "fcc", "model": "A clean film on a clean face, at 0 K. It is strained to a common cell with at least six of its atoms to a layer, and never to a smaller one or a multiple of that, even where the two lattices match, so it usually meets the face at many different sites. The work of adhesion is the work to part them, or twice the metal's surface energy if that is less. The contact angle follows from it by the Young–Dupré equation.", "method": "r²SCAN+rVV10 with PAW at 450 eV, in the DFT code. The learned potential PET-MAD searched for the face's reconstruction and the film's placing, and DFT relaxed the lowest that it found, with the ceramic's lower half held and the film's outer layers rigid. There is no dipole correction. Each material's crystal and surface energy, and an insulator's band edges, were calculated once beforehand, and aren't among this design's timed runs.", "check_against_measurements": {"summary": "The work of adhesion was compared with published wetting, mostly read at second hand (Harding 1970, Ogino 1973, Li 1992, Gladkikh 2015, and others). Nearly all is of liquid drops, whose works were divided by 0.78, the median ratio of the liquids' measured tensions to the calculated surface energies. On 46 pairs, changes were 0.73 J/m² off, against 0.84 for predicting none, but changes of substrate alone were no better than predicting none, and Fe, Co and Ni on silica came out about 1 J/m² too low. So the least change is supported only for a change of metal. A single contact angle, fitted to all pairs, does better, at 0.60. Pairs that reacted in the laboratory were left out, though some are allowed here, such as Ti on MgO. The angle was not scored, and the height and the barrier are unchecked. Three pairs that were found later, on Y₂O₃ and BaTiO₃, were missed by 0.4 to 0.6 J/m², and leave those figures nearly as they are. Only 16 of the listed crystals were compared, so the rest are unchecked, as are films of Sb, Bi and compounds.", "properties": {"work of adhesion": {"bar": "missed, with an error in a change of 0.73 J/m² where at most 0.45 was allowed, and 73% of signs right where 80% were needed", "least_change_taken_as_resolved": "0.8 J/m²"}}, "failed": {"a work of adhesion's change between two substrates": "an error in a change of 0.68 J/m², against a bar of 0.45 and 0.60 for predicting no change"}}, "work_of_adhesion_J_per_m2": 0.69, "work_to_part_J_per_m2": 0.69, "work_to_part_before_sides_relax_J_per_m2": 0.72, "work_to_part_by_PET_MAD_J_per_m2": 0.41, "given_back_as_sides_relax_J_per_m2": {"film": 0.02, "ceramic": 0.01}, "contact_angle_degrees": 132, "metal_surface_energy_J_per_m2": 2.1, "ceramic_surface_energy_mean_of_both_faces_J_per_m2": 0.86, "first_layer_above_highest_ceramic_atom_angstrom": 2.49, "first_layer_to_nearest_ceramic_atom": {"Pd–F": {"least_angstrom": 2.42, "mean_angstrom": 2.73, "film_atoms": 14, "film_atoms_near_the_least": 8, "near_means_within_angstrom": 0.35}, "Pd–Ca": {"least_angstrom": 3.04, "mean_angstrom": 3.17, "film_atoms": 14, "film_atoms_near_the_least": 13, "near_means_within_angstrom": 0.35}}, "in_the_top_angstrom_of_a_cell_of_the_bare_face": "2 F and 1 Ca", "area_angstrom2": 103.7, "film_principal_strains": [-0.0059, -0.0159], "angle_as_laid_between_film_shortest_in_plane_bond_and_face_shortest_repeat_degrees": 0.0, "k_mesh": [5, 2, 1], "electron_barrier_with_HSE06_edges_eV": 4.84, "ceramic_HSE06_gap_on_its_mesh_eV": 9.53, "barrier_range_over_the_middle_atoms_eV": 0.18, "barrier_definition": "The bulk's HSE06 conduction edge, lined up on the electrostatic potential at the slab's middle atoms, less the slab's r²SCAN+rVV10 Fermi level. The range is the span of those atoms' line-ups. That span is between single sites of a thin, relaxed slab, and isn't the mean's error. In 173 test designs the innermost atoms alone moved the mean by at most about 0.25 eV.", "bulk_HSE06_and_r2SCAN_edges_seconds_on_16_CPUs": 4, "structure_relaxed_by_PET_MAD": {"cell_angstrom": [[0.0, 5.416, 0.0], [-19.149, 0.0, 0.0], [0.0, 0.0, 27.179]], "elements": ["F", "F", "F", "F", "F", "F", "F", "F", "F", "F", "Ca", "Ca", "Ca", "Ca", "Ca", "F", "F", "F", "F", "F", "F", "F", "F", "F", "F", "Ca", "Ca", "Ca", "Ca", "Ca", "F", "F", "F", "F", "F", "F", "F", "F", "F", "F", "Ca", "Ca", "Ca", "Ca", "Ca", "F", "F", "F", "F", "F", "F", "F", "F", "F", "F", "Ca", "Ca", "Ca", "Ca", "Ca", "F", "F", "F", "F", "F", "F", "F", "F", "F", "F", "Ca", "Ca", "Ca", "Ca", "Ca", "Pd", "Pd", "Pd", "Pd", "Pd", "Pd", "Pd", "Pd", "Pd", "Pd", "Pd", "Pd", "Pd", "Pd", "Pd", "Pd", "Pd", "Pd", "Pd", "Pd", "Pd", "Pd", "Pd", "Pd", "Pd", "Pd", "Pd", "Pd", "Pd", "Pd", "Pd", "Pd", "Pd", "Pd", "Pd", "Pd", "Pd", "Pd", "Pd", "Pd", "Pd", "Pd", "Pd", "Pd", "Pd", "Pd", "Pd", "Pd", "Pd", "Pd", "Pd", "Pd", "Pd", "Pd", "Pd", "Pd"], "positions_angstrom": [[-13.404, 4.127, 5.501], [-9.575, 4.127, 5.501], [-5.745, 4.127, 5.501], [-1.915, 4.127, 5.501], [-17.234, 4.127, 5.501], [-13.404, 1.294, 5.5], [-9.575, 1.294, 5.5], [-5.745, 1.294, 5.5], [-1.915, 1.294, 5.5], [-17.234, 1.294, 5.5], [-15.319, 0.002, 5.657], [-11.49, 0.002, 5.657], [-7.66, 0.002, 5.657], [-3.83, 0.002, 5.657], [-0.0, 0.002, 5.657], [-15.319, 1.362, 7.443], [-11.49, 1.362, 7.443], [-7.66, 1.362, 7.443], [-3.83, 1.362, 7.443], [-0.0, 1.362, 7.443], [-15.319, 4.058, 7.443], [-11.49, 4.058, 7.443], [-7.66, 4.058, 7.443], [-3.83, 4.058, 7.443], [-0.0, 4.058, 7.443], [-13.404, 2.71, 7.361], [-9.574, 2.71, 7.361], [-5.745, 2.71, 7.361], [-1.915, 2.71, 7.361], [-17.234, 2.71, 7.361], [-13.404, 4.062, 9.341], [-9.574, 4.062, 9.341], [-5.745, 4.062, 9.341], [-1.915, 4.062, 9.341], [-17.234, 4.062, 9.341], [-13.404, 1.354, 9.341], [-9.574, 1.354, 9.341], [-5.745, 1.354, 9.341], [-1.915, 1.354, 9.341], [-17.234, 1.354, 9.341], [-15.319, 0.0, 9.342], [-11.489, 0.0, 9.342], [-7.66, 0.0, 9.342], [-3.83, 0.0, 9.342], [0.0, 0.0, 9.342], [-15.317, 1.367, 11.269], [-11.508, 1.365, 11.266], [-7.641, 1.365, 11.264], [-3.84, 1.367, 11.264], [0.005, 1.363, 11.294], [-15.315, 4.055, 11.27], [-11.511, 4.057, 11.267], [-7.639, 4.057, 11.265], [-3.843, 4.055, 11.265], [0.006, 4.062, 11.291], [-13.402, 2.711, 11.292], [-9.575, 2.711, 11.304], [-5.748, 2.71, 11.285], [-1.916, 2.713, 11.31], [-17.236, 2.713, 11.313], [-13.411, 4.094, 13.285], [-9.571, 4.098, 13.199], [-5.742, 4.094, 13.284], [-1.942, 4.097, 13.253], [-17.207, 4.097, 13.281], [-13.412, 1.331, 13.282], [-9.571, 1.326, 13.21], [-5.744, 1.33, 13.282], [-1.947, 1.33, 13.267], [-17.205, 1.331, 13.29], [-15.311, 0.005, 13.069], [-11.465, 0.004, 13.073], [-7.682, 0.004, 13.071], [-3.834, 0.004, 13.064], [-0.013, 0.005, 13.11], [-32.916, 4.075, 15.646], [-30.189, 4.087, 15.846], [-27.481, 4.087, 15.812], [-24.731, 4.069, 15.641], [-21.953, 4.083, 15.722], [-19.259, 4.084, 15.879], [-35.708, 4.079, 15.672], [-32.914, 6.798, 15.645], [-30.187, 6.81, 15.84], [-27.48, 6.809, 15.805], [-24.729, 6.791, 15.64], [-21.951, 6.806, 15.714], [-19.257, 6.81, 15.874], [-35.707, 6.803, 15.665], [-34.305, 5.443, 17.662], [-31.604, 5.444, 17.74], [-28.828, 5.448, 17.784], [-26.071, 5.443, 17.72], [-23.371, 5.443, 17.682], [-20.65, 5.446, 17.775], [-17.86, 5.445, 17.763], [-34.305, 2.735, 17.673], [-31.605, 2.735, 17.748], [-28.829, 2.738, 17.795], [-26.07, 2.734, 17.73], [-23.371, 2.734, 17.691], [-20.651, 2.737, 17.786], [-17.859, 2.736, 17.774], [-32.939, 4.092, 19.733], [-30.203, 4.092, 19.733], [-27.468, 4.092, 19.733], [-24.732, 4.092, 19.733], [-21.997, 4.092, 19.733], [-19.261, 4.092, 19.733], [-35.674, 4.092, 19.733], [-32.939, 6.8, 19.733], [-30.203, 6.8, 19.733], [-27.468, 6.8, 19.733], [-24.732, 6.8, 19.733], [-21.997, 6.8, 19.733], [-19.261, 6.8, 19.733], [-35.674, 6.8, 19.733], [-34.307, 5.446, 21.679], [-31.571, 5.446, 21.679], [-28.836, 5.446, 21.679], [-26.1, 5.446, 21.679], [-23.364, 5.446, 21.679], [-20.629, 5.446, 21.679], [-17.893, 5.446, 21.679], [-34.307, 2.738, 21.679], [-31.571, 2.738, 21.679], [-28.836, 2.738, 21.679], [-26.1, 2.738, 21.679], [-23.364, 2.738, 21.679], [-20.629, 2.738, 21.679], [-17.893, 2.738, 21.679]]}, "structure_relaxed_by_DFT": {"cell_angstrom": [[0.0, 5.416, 0.0], [-19.149, 0.0, 0.0], [0.0, 0.0, 27.179]], "elements": ["F", "F", "F", "F", "F", "F", "F", "F", "F", "F", "Ca", "Ca", "Ca", "Ca", "Ca", "F", "F", "F", "F", "F", "F", "F", "F", "F", "F", "Ca", "Ca", "Ca", "Ca", "Ca", "F", "F", "F", "F", "F", "F", "F", "F", "F", "F", "Ca", "Ca", "Ca", "Ca", "Ca", "F", "F", "F", "F", "F", "F", "F", "F", "F", "F", "Ca", "Ca", "Ca", "Ca", "Ca", "F", "F", "F", "F", "F", "F", "F", "F", "F", "F", "Ca", "Ca", "Ca", "Ca", "Ca", "Pd", "Pd", "Pd", "Pd", "Pd", "Pd", "Pd", "Pd", "Pd", "Pd", "Pd", "Pd", "Pd", "Pd", "Pd", "Pd", "Pd", "Pd", "Pd", "Pd", "Pd", "Pd", "Pd", "Pd", "Pd", "Pd", "Pd", "Pd", "Pd", "Pd", "Pd", "Pd", "Pd", "Pd", "Pd", "Pd", "Pd", "Pd", "Pd", "Pd", "Pd", "Pd", "Pd", "Pd", "Pd", "Pd", "Pd", "Pd", "Pd", "Pd", "Pd", "Pd", "Pd", "Pd", "Pd", "Pd"], "positions_angstrom": [[-13.404, 4.127, 5.501], [-9.575, 4.127, 5.501], [-5.745, 4.127, 5.501], [-1.915, 4.127, 5.501], [-17.234, 4.127, 5.501], [-13.404, 1.294, 5.5], [-9.575, 1.294, 5.5], [-5.745, 1.294, 5.5], [-1.915, 1.294, 5.5], [-17.234, 1.294, 5.5], [-15.319, 0.002, 5.657], [-11.49, 0.002, 5.657], [-7.66, 0.002, 5.657], [-3.83, 0.002, 5.657], [-0.0, 0.002, 5.657], [-15.319, 1.362, 7.443], [-11.49, 1.362, 7.443], [-7.66, 1.362, 7.443], [-3.83, 1.362, 7.443], [-0.0, 1.362, 7.443], [-15.319, 4.058, 7.443], [-11.49, 4.058, 7.443], [-7.66, 4.058, 7.443], [-3.83, 4.058, 7.443], [-0.0, 4.058, 7.443], [-13.404, 2.71, 7.361], [-9.574, 2.71, 7.361], [-5.745, 2.71, 7.361], [-1.915, 2.71, 7.361], [-17.234, 2.71, 7.361], [-13.404, 4.062, 9.341], [-9.574, 4.062, 9.341], [-5.745, 4.062, 9.341], [-1.915, 4.062, 9.341], [-17.234, 4.062, 9.341], [-13.404, 1.354, 9.341], [-9.574, 1.354, 9.341], [-5.745, 1.354, 9.341], [-1.915, 1.354, 9.341], [-17.234, 1.354, 9.341], [-15.319, 0.0, 9.342], [-11.489, 0.0, 9.342], [-7.66, 0.0, 9.342], [-3.83, 0.0, 9.342], [0.0, 0.0, 9.342], [-15.315, 1.364, 11.242], [-11.501, 1.362, 11.245], [-7.646, 1.363, 11.24], [-3.84, 1.364, 11.239], [0.005, 1.362, 11.254], [-15.315, 4.056, 11.242], [-11.501, 4.057, 11.245], [-7.646, 4.056, 11.24], [-3.839, 4.056, 11.24], [0.004, 4.058, 11.254], [-13.402, 2.71, 11.29], [-9.573, 2.71, 11.301], [-5.745, 2.71, 11.284], [-1.917, 2.709, 11.304], [-17.233, 2.71, 11.302], [-13.412, 4.104, 13.197], [-9.567, 4.109, 13.153], [-5.742, 4.103, 13.197], [-1.936, 4.107, 13.176], [-17.213, 4.107, 13.191], [-13.413, 1.321, 13.2], [-9.566, 1.316, 13.156], [-5.742, 1.321, 13.198], [-1.936, 1.317, 13.175], [-17.213, 1.319, 13.194], [-15.316, 0.004, 13.047], [-11.472, 0.003, 13.056], [-7.672, 0.003, 13.049], [-3.829, 0.003, 13.045], [-0.007, 0.003, 13.068], [-32.924, 4.093, 15.622], [-30.194, 4.072, 15.771], [-27.485, 4.074, 15.738], [-24.738, 4.077, 15.612], [-21.97, 4.074, 15.68], [-19.264, 4.075, 15.796], [-35.702, 4.08, 15.645], [-32.927, 6.814, 15.619], [-30.196, 6.792, 15.769], [-27.487, 6.794, 15.734], [-24.74, 6.798, 15.61], [-21.973, 6.796, 15.677], [-19.266, 6.794, 15.794], [-35.704, 6.803, 15.641], [-34.305, 5.435, 17.615], [-31.6, 5.437, 17.667], [-28.831, 5.435, 17.701], [-26.079, 5.435, 17.651], [-23.375, 5.435, 17.627], [-20.65, 5.435, 17.694], [-17.868, 5.436, 17.685], [-34.304, 2.726, 17.623], [-31.601, 2.728, 17.678], [-28.831, 2.726, 17.716], [-26.077, 2.726, 17.66], [-23.377, 2.727, 17.636], [-20.651, 2.726, 17.708], [-17.867, 2.728, 17.698], [-32.94, 4.081, 19.637], [-30.204, 4.081, 19.637], [-27.468, 4.081, 19.637], [-24.733, 4.081, 19.637], [-21.997, 4.081, 19.637], [-19.262, 4.081, 19.637], [-35.675, 4.081, 19.637], [-32.94, 6.789, 19.637], [-30.204, 6.789, 19.637], [-27.468, 6.789, 19.637], [-24.733, 6.789, 19.637], [-21.997, 6.789, 19.637], [-19.262, 6.789, 19.637], [-35.675, 6.789, 19.637], [-34.307, 5.435, 21.583], [-31.572, 5.435, 21.583], [-28.836, 5.435, 21.583], [-26.101, 5.435, 21.583], [-23.365, 5.435, 21.583], [-20.63, 5.435, 21.583], [-17.894, 5.435, 21.583], [-34.307, 2.727, 21.583], [-31.572, 2.727, 21.583], [-28.836, 2.727, 21.583], [-26.101, 2.727, 21.583], [-23.365, 2.727, 21.583], [-20.63, 2.727, 21.583], [-17.894, 2.727, 21.583]]}, "run_times": ["search of a film's placings with PET-MAD (131 atoms): 86 s on 16 vCPUs (AMD EPYC).", "r²SCAN+rVV10 relaxation of a slab, 5 runs (56 to 131 atoms): 30 to 776 s each on 16 vCPUs (AMD EPYC).", "r²SCAN+rVV10 levels of a slab (131 atoms): 151 s on 16 vCPUs (Intel Xeon)."]}